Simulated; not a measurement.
{"formula": "Fe4P3", "space_group": "C2/m", "property": "plasma frequency and Fermi velocity", "method": {"name": "r²SCAN", "program": "The DFT code and BoltzTraP2 26.3.1", "known_error": "In our tests on 28 metals, its plasma frequencies missed the measured ones by 13% in the median and were mostly too high, most of all in the magnets Fe and FeSn, at 1.7 and 2.6 times the measured."}, "notes": ["BoltzTraP2 interpolated the bands from 174 irreducible k-points. The sums over the Fermi surface are at 300 K, without spin–orbit coupling. The plasma frequency is Drude's, unscreened. All electrons are taken to have one mean free path λ, which isn't calculated. Correlations that make electrons heavier are left out.", "These are the figures of the magnetic order that is given, and can change much with that order.", "The remaining notes are on the crystal's structure and ground state.", "r²SCAN puts the magnetic metals Cr, Fe and Co too low in energy beside many of their compounds, so one that has been made can seem unstable, most of all where that element is among its competing phases.", "r²SCAN can give a metal moments that are too large, or that the real one lacks, and can choose the wrong order."], "values": {"plasma_frequency_eV": 1.83, "rms_fermi_velocity_1e5_m_per_s": 2.1, "resistivity_times_mean_free_path_1e-16_ohm_m2": 34.3, "lowest_plasma_frequency_eV": 1.01, "highest_plasma_frequency_eV": 2.16, "resistivity_times_mean_free_path_along_best_axis_1e-16_ohm_m2": 22.3, "resistivity_times_mean_free_path_along_worst_axis_1e-16_ohm_m2": 93.3}, "structure": {"cell": {"a": 12.466, "b": 3.101, "c": 8.584, "beta": 99.83}, "sites": [["Fe", "2a", 0, 0, 0], ["Fe", "2c", 0, 0, 0.5], ["Fe", "4i", 0.2161, 0, 0.1795], ["Fe", "4i", 0.3436, 0, 0.566], ["Fe", "4i", 0.43, 0, 0.2578], ["P", "4i", 0.0621, 0, 0.2641], ["P", "4i", 0.1818, 0, 0.6506], ["P", "4i", 0.344, 0, 0.0069]], "relaxed_in": "r²SCAN", "starting_structure": "a guess, made by putting other elements into a known structure and scaling its cell"}, "ground_state": {"method": "r²SCAN", "program": "dft", "energy_above_hull_meV_per_atom": 64, "magnetic_order": "antiferromagnetic"}, "notes_on_the_results": {"notes": ["The plasma frequency is 2.16 eV along b, 2.09 at 2° from c and 1.01 at 2° from the normal to the bc plane, with a root mean square of 1.83. On their own k-mesh, these sums have 0.34 states per eV and atom at the Fermi level.", "The resistivity times λ is 22.3 × 10⁻¹⁶ Ω m² along b, 31.4 at 2° from c and 93.3 at 2° from the normal to the bc plane, with a harmonic mean of 34.3."]}, "run_times": {"this_property": ["r²SCAN single point with band energies, 3 runs (28 atoms, 264 k-points, spin-polarised): from 1.9 min (bands at 320 k-points) to 3.8 min (bands at 174 k-points) on 16 vCPUs, summing to 7.7 min.", "BoltzTraP2, band interpolation and Boltzmann transport, 2 runs (28 atoms, 18 bands): 5 s (72 irreducible k-points) and 5 s (174 irreducible k-points) on 4 vCPUs (AMD EPYC).", "Together these used 2.1 vCPU-hours."]}}